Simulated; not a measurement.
{"formula": "NH6AsO4", "space_group": "I-42d", "property": "relaxed structure and ground state", "method": {"name": "r²SCAN+D3", "program": "dft", "in_general": "The crystal is relaxed with density functional theory in a plane-wave PAW code, using r²SCAN+D3, with spin. That is r²SCAN, a meta-GGA functional, with the D3(BJ) correction for dispersion forces. DFT starts from a learned potential's guess (PET-MAD or PET-OMat) where that lies near the starting structure, and from the starting structure too where the guess goes far. A few collinear magnetic orders are tried wherever a moment survives, and the relaxation keeps the starting symmetry unless such an order lowers it. All this is at 0 K, for perfectly ordered crystals, without zero-point energy, spin–orbit coupling or a Hubbard U. D3 adds an attraction between pairs of atoms, whose strength goes by their elements and their numbers of neighbours. It is used with Becke–Johnson damping and without its three-body term. D4 has one, but its pair terms differ too, since they depend on charges and have other fitted numbers. In the binding between layers, chains or molecules, that difference outweighed the triples in about half of 38 crystals that we compared. For some elements the pairs' strength can change abruptly with the number of neighbours, which put steps of up to 75 meV per atom in the energies of their measured crystals as we scaled the cells. Such steps turned up with Cr, Mn, Fe, Co, Ni, Ge, Mo, Tc, Ru, Pd, In, Sn, W, Re, Tl and Pb, though seldom with some of them.", "caveats": ["In the real crystal, the H of each of the shortest hydrogen bonds lies in one of two places at random. Here it lies midway between them."]}, "structure": {"cell": {"a": 7.571, "c": 7.652}, "sites": [["N", "4a", 0, 0, 0], ["H", "8d", 0.3441, 0.25, 0.125], ["H", "16e", 0.0191, 0.6106, 0.3257], ["As", "4b", 0, 0, 0.5], ["O", "16e", 0.0913, 0.6608, 0.8739]], "relaxed_in": "r²SCAN+D3", "starting_structure": "a calculated one from the Materials Project", "before_relaxation": {"space_group": "I-42d", "cell": {"a": 7.633, "c": 8.01}, "sites": [["N", "4a", 0, 0, 0], ["H", "8d", 0.3428, 0.25, 0.125], ["H", "16e", 0.0155, 0.6114, 0.323], ["As", "4b", 0, 0, 0.5], ["O", "16e", 0.0913, 0.6644, 0.8693]]}}, "values": {"volume_Å3_per_atom": 9.14, "density_g_per_cm3": 2.41, "formation_energy_eV_per_atom": -0.953, "band_gap_eV": 5.12, "least_direct_gap_eV": 5.22, "magnetic_order": "none"}, "notes_on_the_results": {"notes": ["Relaxed NH₆AsO₄: space group I-42d, 24 atoms in the primitive cell, 9.14 Å³ per atom, 2.41 g/cm³", "Neighbours: N has 4 H at 1.03 Å. H1 has 2 O at 1.20 Å (177° apart). H2 has 1 N at 1.03 Å, and faces 1 O at 1.86 Å (N–H···O 157°). As has 4 O at 1.69 Å [AsO₄ tetrahedron]. O has 1 H at 1.20 Å and 1 As at 1.69 Å.", "Formation energy: −0.953 eV per atom, from N₂ molecules, H₂ molecules, grey As (space group R-3m) and O₂ molecules.", "Magnetism: no moments survive from a start with parallel spins.", "Band gap (r²SCAN+D3): 5.12 eV, indirect, from a point near k = (0.38, 0.38, 0.01) to Γ. The least direct gap is 5.22 eV, at Γ. Here k is in the reciprocal axes of the conventional cell."]}, "run_times": {"this_calculation": ["r²SCAN+D3 single point (24 atoms, 45 k-points, spin-polarised): 19 s on 4 vCPUs (AMD EPYC).", "r²SCAN+D3 relaxation (24 atoms, 45 k-points, 9 steps): 48 s on 4 vCPUs (AMD EPYC).", "r²SCAN+D3 relaxation (24 atoms, 192 k-points, 2 steps): 7 s on 16 vCPUs (AMD EPYC).", "r²SCAN+D3 single point with band energies, 2 runs (24 atoms, 45 k-points): 9 s (bands at 14 k-points) and 10 s (bands at 37 k-points) on 4 vCPUs (AMD EPYC).", "s-dftd3, D3 dispersion energies at several volumes (24 atoms): 1 s on 4 vCPUs (Intel Xeon).", "Together these used 7.7 vCPU-minutes."]}}